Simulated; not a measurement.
{"formula": "Sr2CaBr6", "space_group": "P4_2/mnm", "property": "spin–orbit splittings at the band edges", "method": {"name": "r²SCAN with spin–orbit coupling", "program": "dft", "known_error": "In our tests on 11 semiconductors with no atom heavier than tellurium, r²SCAN's split-off energies were typically 5% under the measured ones (in Carrier and Wei, arXiv:cond-mat/0403409), while its gaps are usually too narrow, and its spin splittings have had only one test against measurement (Sakano et al., arXiv:1205.3005)."}, "notes": ["The bands, and so the gap, were made self-consistent with spin–orbit coupling, with no atom moved.", "The crystal has an inversion, which with time reversal keeps every level twofold, so no band's spins are split.", "The remaining notes are on the crystal's structure and ground state.", "The gap of a halide in r²SCAN+rVV10 is typically 25 to 35% too narrow, by our tests."], "structure": {"cell": {"a": 6.959, "c": 13.6}, "sites": [["Sr", "4e", 0, 0, 0.3334], ["Ca", "2a", 0, 0, 0], ["Br", "4f", 0.2943, 0.2943, 0], ["Br", "8j", 0.3064, 0.3064, 0.3404]], "relaxed_in": "r²SCAN+rVV10", "starting_structure": "a calculated one from the Alexandria database"}, "values": {"r²SCAN_gap_without_the_coupling_eV": 5.19, "r²SCAN_gap_with_the_coupling_eV": 5.17, "valence_top_at": "Γ", "conduction_bottom_at": "Γ", "valence_spin_splitting_meV": 0, "valence_spin_splitting_coefficient_α_eV_Å": 0, "conduction_spin_splitting_meV": 0, "conduction_spin_splitting_coefficient_α_eV_Å": 0}, "ground_state": {"method": "r²SCAN+rVV10", "program": "dft", "energy_above_hull_meV_per_atom": 46, "magnetic_order": "none"}, "notes_on_the_results": {"notes": ["Without the coupling, neither edge is a threefold level that lies clear of the other bands, so no split-off energy is given."]}, "run_times": {"this_property": ["r²SCAN single point, 2 runs (18 atoms): 11 s (16 k-points) and 20 s (64 k-points) on 4 vCPUs (Intel Xeon).", "r²SCAN single point with band energies (18 atoms, 16 k-points, bands at 22 k-points): 18 s on 16 vCPUs (Intel Xeon).", "r²SCAN single point with band energies (18 atoms, 16 k-points, bands at 3 k-points): 22 s on 4 vCPUs (Intel Xeon).", "r²SCAN+SOC single point with band energies (18 atoms, 16 k-points, with a search for the band edges over many further k-points): 29 s on 16 vCPUs (Intel Xeon).", "Together these used 16 vCPU-minutes."]}}